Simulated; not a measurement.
{"formula": "TaS2", "space_group": "P6_3/mmc", "property": "electric field gradients and quadrupole couplings", "method": {"name": "r²SCAN+rVV10", "program": "dft", "known_error": "In our tests on 74 crystals, none a known magnet or with a U, 83 quadrupole couplings lay typically 10% from the measured ones, but small ones can be far off, and in four salts with nearly degenerate d orbitals Fe's Mössbauer splittings were mostly 1.6 to 3 times too large."}, "notes": ["The gradients are for atoms at rest. Vzz is the tensor's principal value of largest size. A coupling is the size of eQVzz/h, for the isotope's tabulated quadrupole moment Q (Stone, IAEA, INDC(NDS)-0833, 2021).", "Spin–orbit coupling is left out, which can move the gradients at and beside Ta. In our tests it moved some heavy elements' by next to nothing, and Bi's in Bi₂Se₃ by over half.", "The gradients are those of the magnetic state, whose order, uneven filling of the orbitals or slight distortion can give a site a gradient or an asymmetry that the structure's symmetry forbids. Where it makes a site's atoms differ, the largest is given. An NQR line leaves out the hyperfine field of that order, which would split it.", "The remaining notes are on the crystal's structure and ground state.", "The magnetic orders were compared without spin–orbit coupling, which is strong on Ta, and can change which is lowest."], "caution": "Some of these results are doubtful; see the notes after them.", "structure": {"cell": {"a": 3.326, "c": 13.351}, "sites": [["Ta", "2c", "1/3", "2/3", 0.25], ["S", "4e", 0, 0, 0.1334]], "relaxed_in": "r²SCAN+rVV10", "starting_structure": "a calculated one from the Materials Project"}, "values": {"sites": {"Ta": {"Vzz_1e21_V_per_m2": -16.2, "asymmetry": 0.0, "isotope": "181Ta", "quadrupole_coupling_size_MHz": 1238, "highest_NQR_line_MHz": 265}, "S": {"Vzz_1e21_V_per_m2": -3.57, "asymmetry": 0.0, "Vzz_axis": "along c", "isotope": "33S", "quadrupole_coupling_size_MHz": 5.98, "highest_NQR_line_MHz": 2.99}}}, "ground_state": {"method": "r²SCAN+rVV10", "program": "dft", "energy_above_hull_meV_per_atom": 26, "magnetic_order": "ferromagnetic", "kind_of_order_is_decided_in_this_method": false}, "notes_on_the_results": {"notes": ["By Löwdin's projections, S's p orbital along the axis of Vzz holds 1.55 electrons, and the two across it 1.45 each on average. These counts move charge from anions to cations, so they compare only between sites with like neighbours, and to about 0.03 electron. In our tests an imbalance of under 0.2 electron followed the gradient poorly.", "At Ta, a coarser mesh of k-points may change the gradient by up to a quarter, or by 0.04 × 10²¹ V/m² where it is small.", "The remaining notes are on the crystal's structure and ground state.", "The crystal's relaxation moved far from the starting structure.", "The crystal lies 26 meV per atom above another structure of this formula, a measured one (COD 9007815) in space group P6_3/mmc too but with its atoms arranged differently.", "The magnetic order is undecided, since the lowest states are too close to rank with confidence. DFT often gives a metal weak moments that the real one lacks, so this one's may not be real.", "Spin–orbit coupling takes the ground state's largest spin moment from 0.31 to 0.18 μB."]}, "run_times": {"this_property": ["r²SCAN+rVV10 single point with electric field gradients, 2 runs (6 atoms, spin-polarised): 23 s (1,805 k-points) and 32 s (3,750 k-points) on 16 vCPUs (AMD EPYC).", "r²SCAN+rVV10 single point (6 atoms, 900 k-points, spin-polarised): 42 s on 4 vCPUs (AMD EPYC).", "Together these used 17 vCPU-minutes."]}}